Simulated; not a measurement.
{"pair": "Cd–Ba", "atomic_numbers": [48, 56], "series": ["Short-range repulsion between Cd and another atom", "Short-range repulsion between Ba and another atom"], "about": "The energy of two neutral atoms as they're pushed together, over that of the separate atoms in the same method. It sets how an ion scatters and slows in plasma etching, sputtering and implantation. Each value is that of the lowest electronic state found with the nuclei at rest. A real collision can be too fast to stay in that state, and can eject electrons, and in a solid the neighbours change the last few eV.", "method": "All-electron calculations in PySCF, spin-unrestricted, with scalar relativity (spin-free X2C), Gaussian nuclei, density fitting and no spin–orbit coupling. The basis is Dyall's uncontracted all-electron triple-zeta one, to which we added even-tempered diffuse functions, and d and f functions in its gaps. It has no counterpoise correction. Of the functionals, r²SCAN is the main one, and only ωB97M-V has a term for dispersion.", "search": "At each distance r²SCAN searched the spins and the numbers of filled σ, π, δ and φ orbitals, in the like double-zeta basis, with real orbitals and the symmetry C2v. It moved one electron at a time, tried the neighbouring distances' configurations and orbitals, and tried opposite spins on the two atoms. The other methods ranked up to twelve of its configurations within 2 eV of its lowest, in that basis. Its own lowest few and each of theirs were then run in the triple-zeta basis, where each method gives its lowest. They all start from r²SCAN's orbitals, so they can miss a state that it puts higher or lacks, as where Hartree–Fock would part the two spins further, or slide into another of the same symmetry. No solution's stability was tested, so one may be a saddle point, and too high. For each free atom, up to eight within 2 eV were run in every method. A d-block atom was also run from every high-spin filling of its s and d orbitals, and of their hybrids. Under about 100 eV, Hartree–Fock then made a like search of its own for the pair, and gives the lower of its two results. MP2 and CCSD(T) weren't run on that search's states.", "correlated_methods": "CCSD(T) is unrestricted MP2 in the triple-zeta basis, plus the difference between CCSD(T) and MP2 in the double-zeta one, without its highest empty orbitals. For the pair it's the lowest over the configurations that are lowest in r²SCAN, ωB97M-V or MP2. A run with an amplitude over 0.6 has broken down, and isn't counted, for the pair or for an atom. CCSD(T) also needs the same Hartree–Fock determinant in both bases. So under 100 eV it isn't given where a jump in the difference between their MP2 correlation energies suggests otherwise, as at about 0.2% of points. MP2 and CCSD(T) correlate the outer 22 of the 104 electrons, and are given only at distances where a gap still lies between those and the rest. In MP2 tests of four heavy pairs that freeze shallow shells, that raised the repulsion by up to 4% at 20 to 110 eV, and by up to 16% at a few eV.", "formulas": "ZBL, Kr–C and Molière aren't calculations of this pair. They're the general screened Coulomb formulas that simulators of sputtering and implantation use, with the last two on Firsov's screening length, as in SDTrimSP's manual (Mutzke et al., report IPP 2019-02).", "numerical_checks": "A sample of 89 pairs was searched again, about twice as widely. Atoms with open d shells are the hardest to search, and there is one such atom in 39 of those pairs, and two in 14. Of the sample's 1845 distances, the second search was over 0.05 eV lower at 5 (at worst by 0.08 eV, for Mg–La at 2.2 Å, or 4% of its energy of 2.11 eV), and the first at 4 (at worst by 0.12 eV, for Br–Zr at 2 Å, or 7.1% of its energy of -1.67 eV). At 24 test geometries of 12 pairs, a much finer grid, exact integrals on the same density, and dropping fewer nearly dependent functions each moved r²SCAN's repulsion by at most 0.004 eV, and at most 0.7%.", "lab_check": "This sort of pair hasn't been checked against measurements, which we have only for pairs of noble gases. Pairs of noble gases missed our check against 26 curves of 14 pairs, which were fitted to the scattering of fast beams between 1954 and 1974, and mostly come from one review (Leonas, Sov. Phys. Usp. 15, 266 (1973)). At the middles of those curves, from 0.4 to 78 eV, r²SCAN's closest approach is off by a mean 5.4% (the mark was 5%, the signed mean is +3.7% and the worst 13%), CCSD(T)'s by 5.4% and the ZBL formula's by 9.7%. In its changes between pairs, of a mean 0.61 Å, r²SCAN is off by 21% (the mark was a third), with the right sign in 219 of the 222 over 0.1 Å.", "doubts": ["Some of these results are doubtful; see the notes after them."], "free_atoms_in_r²SCAN": {"Cd": {"spin": 0, "highest_filled_level_eV": -5.84}, "Ba": {"spin": 0, "highest_filled_level_eV": -3.21}}, "energies_eV": [{"distance_Å": 0.35, "r²SCAN": 9647.5, "LDA": 9622.8, "PBE0": 9642.7, "ωB97M-V": 9648.6, "Hartree–Fock": 9662.9, "ZBL": 10156.9, "Kr–C": 9312.3, "Molière": 10566.1}, {"distance_Å": 0.4, "r²SCAN": 6740.1, "LDA": 6719.7, "PBE0": 6737.7, "ωB97M-V": 6742.4, "Hartree–Fock": 6758.3, "ZBL": 6996.0, "Kr–C": 6365.3, "Molière": 7554.0}, {"distance_Å": 0.45, "r²SCAN": 4859.9, "LDA": 4840.5, "PBE0": 4858.1, "ωB97M-V": 4862.6, "Hartree–Fock": 4882.0, "MP2": 4875.4, "CCSD(T)": 4877.2, "ZBL": 4955.3, "Kr–C": 4468.2, "Molière": 5515.6}, {"distance_Å": 0.5, "r²SCAN": 3583.8, "LDA": 3566.7, "PBE0": 3582.7, "ωB97M-V": 3586.8, "Hartree–Fock": 3606.8, "MP2": 3598.4, "CCSD(T)": 3600.8, "ZBL": 3590.0, "Kr–C": 3206.4, "Molière": 4090.1}, {"distance_Å": 0.6, "r²SCAN": 2002.9, "LDA": 1989.4, "PBE0": 2003.5, "ωB97M-V": 2007.3, "Hartree–Fock": 2026.6, "MP2": 2015.2, "CCSD(T)": 2017.2, "ZBL": 1986.1, "Kr–C": 1740.1, "Molière": 2324.3}, {"distance_Å": 0.7, "r²SCAN": 1175.4, "LDA": 1164.4, "PBE0": 1176.2, "ωB97M-V": 1179.4, "Hartree–Fock": 1195.7, "MP2": 1183.0, "CCSD(T)": 1187.6, "ZBL": 1158.2, "Kr–C": 995.9, "Molière": 1361.9}, {"distance_Å": 0.8, "r²SCAN": 738.4, "LDA": 730.0, "PBE0": 738.8, "ωB97M-V": 741.5, "Hartree–Fock": 754.9, "MP2": 746.6, "CCSD(T)": 748.5, "ZBL": 702.4, "Kr–C": 592.2, "Molière": 815.3}, {"distance_Å": 0.9, "r²SCAN": 466.3, "LDA": 459.9, "PBE0": 466.5, "ωB97M-V": 468.6, "Hartree–Fock": 478.8, "MP2": 472.1, "CCSD(T)": 473.6, "ZBL": 439.5, "Kr–C": 362.1, "Molière": 495.9}, {"distance_Å": 1.0, "r²SCAN": 294.1, "LDA": 289.7, "PBE0": 294.6, "ωB97M-V": 296.3, "Hartree–Fock": 303.8, "MP2": 298.4, "CCSD(T)": 299.6, "ZBL": 282.2, "Kr–C": 226.0, "Molière": 305.5}, {"distance_Å": 1.1, "r²SCAN": 188.6, "LDA": 185.4, "PBE0": 189.1, "ωB97M-V": 190.3, "Hartree–Fock": 195.7, "MP2": 191.6, "CCSD(T)": 192.5, "ZBL": 185.4, "Kr–C": 143.2, "Molière": 190.1}, {"distance_Å": 1.2, "r²SCAN": 123.8, "LDA": 121.4, "PBE0": 124.4, "ωB97M-V": 125.3, "Hartree–Fock": 129.3, "MP2": 126.0, "CCSD(T)": 126.7, "ZBL": 124.3, "Kr–C": 91.81, "Molière": 119.2}, {"distance_Å": 1.3, "r²SCAN": 83.18, "LDA": 81.37, "PBE0": 83.77, "ωB97M-V": 84.52, "Hartree–Fock": 87.74, "MP2": 84.78, "CCSD(T)": 85.5, "ZBL": 84.93, "Kr–C": 59.41, "Molière": 75.32}, {"distance_Å": 1.4, "r²SCAN": 56.97, "LDA": 55.54, "PBE0": 57.56, "ωB97M-V": 58.19, "Hartree–Fock": 60.89, "MP2": 58.2, "CCSD(T)": 58.89, "ZBL": 59.0, "Kr–C": 38.72, "Molière": 47.87}, {"distance_Å": 1.5, "r²SCAN": 39.58, "LDA": 38.42, "PBE0": 40.16, "ωB97M-V": 40.71, "Hartree–Fock": 43.09, "MP2": 40.59, "CCSD(T)": 41.26, "ZBL": 41.62, "Kr–C": 25.39, "Molière": 30.58}, {"distance_Å": 1.6, "r²SCAN": 27.8, "LDA": 26.85, "PBE0": 28.37, "ωB97M-V": 28.87, "Hartree–Fock": 31.01, "MP2": 28.71, "CCSD(T)": 29.32, "ZBL": 29.77, "Kr–C": 16.74, "Molière": 19.62}, {"distance_Å": 1.8, "r²SCAN": 14.06, "LDA": 13.46, "PBE0": 14.64, "ωB97M-V": 15.07, "Hartree–Fock": 16.82, "MP2": 14.95, "CCSD(T)": 15.43, "ZBL": 15.78, "Kr–C": 7.359, "Molière": 8.169}, {"distance_Å": 2.0, "r²SCAN": 7.315, "LDA": 6.973, "PBE0": 7.871, "ωB97M-V": 8.282, "Hartree–Fock": 9.662, "MP2": 8.27, "CCSD(T)": 8.599, "ZBL": 8.699, "Kr–C": 3.278, "Molière": 3.444}, {"distance_Å": 2.2, "r²SCAN": 3.87, "LDA": 3.729, "PBE0": 4.396, "ωB97M-V": 4.797, "Hartree–Fock": 5.858, "MP2": 4.876, "CCSD(T)": 5.085, "ZBL": 4.94, "Kr–C": 1.476, "Molière": 1.466}, {"distance_Å": 2.4, "r²SCAN": 2.07, "LDA": 2.039, "PBE0": 2.564, "ωB97M-V": 2.963, "Hartree–Fock": 3.59, "MP2": 2.924, "CCSD(T)": 3.131, "ZBL": 2.869, "Kr–C": 0.67, "Molière": 0.63}, {"distance_Å": 2.6, "r²SCAN": 1.113, "LDA": 1.035, "PBE0": 1.481, "ωB97M-V": 1.842, "Hartree–Fock": 2.192, "MP2": 1.78, "CCSD(T)": 1.944, "ZBL": 1.694, "Kr–C": 0.306, "Molière": 0.272}, {"distance_Å": 2.8, "r²SCAN": 0.491, "LDA": 0.514, "PBE0": 0.841, "ωB97M-V": 1.199, "Hartree–Fock": 1.361, "MP2": 1.125, "CCSD(T)": 1.276, "ZBL": 1.013, "Kr–C": 0.141, "Molière": 0.118}, {"distance_Å": 3.0, "r²SCAN": 0.172, "LDA": 0.216, "PBE0": 0.516, "ωB97M-V": 0.713, "Hartree–Fock": 0.893, "MP2": 0.6, "CCSD(T)": 0.721, "ZBL": 0.612, "Kr–C": 0.065, "Molière": 0.052}, {"distance_Å": 3.25, "r²SCAN": 0.023, "LDA": -0.093, "PBE0": 0.216, "ωB97M-V": 0.302, "Hartree–Fock": 0.625, "MP2": 0.55, "CCSD(T)": 0.333, "ZBL": 0.329, "Kr–C": 0.025, "Molière": 0.019}, {"distance_Å": 3.5, "r²SCAN": -0.094, "LDA": -0.227, "PBE0": 0.013, "ωB97M-V": 0.087, "Hartree–Fock": 0.4, "MP2": 0.364, "CCSD(T)": 0.133, "ZBL": 0.178, "Kr–C": 0.01, "Molière": 0.007}], "closest_approach": {"about": "The turning point of a head-on collision with that energy in the centre-of-mass frame, by interpolating each method's energies.", "values": [{"energy_eV": 1, "distance_Å": {"r²SCAN": 2.63, "LDA": 2.61, "PBE0": 2.737, "ωB97M-V": 2.875, "Hartree–Fock": 2.94, "MP2": 2.837, "CCSD(T)": 2.89, "ZBL": 2.805, "Kr–C": 2.298, "Molière": 2.29}, "formulas'_errors_in_%_of_r²SCAN's_distance": {"ZBL": 6.7, "Kr–C": -12.6, "Molière": -12.9}, "of_the_methods_but_Hartree–Fock": {"spread_in_%_of_r²SCAN's_distance": 10.6, "against_ZBL": "they disagree on the sign"}}, {"energy_eV": 3, "distance_Å": {"r²SCAN": 2.281, "LDA": 2.272, "PBE0": 2.341, "ωB97M-V": 2.395, "Hartree–Fock": 2.473, "MP2": 2.39, "CCSD(T)": 2.418, "ZBL": 2.383, "Kr–C": 2.022, "Molière": 2.032}, "formulas'_errors_in_%_of_r²SCAN's_distance": {"ZBL": 4.5, "Kr–C": -11.4, "Molière": -10.9}, "of_the_methods_but_Hartree–Fock": {"spread_in_%_of_r²SCAN's_distance": 6.4, "against_ZBL": "they disagree on the sign"}}, {"energy_eV": 10, "distance_Å": {"r²SCAN": 1.903, "LDA": 1.889, "PBE0": 1.921, "ωB97M-V": 1.935, "Hartree–Fock": 1.987, "MP2": 1.933, "CCSD(T)": 1.946, "ZBL": 1.952, "Kr–C": 1.725, "Molière": 1.754}, "formulas'_errors_in_%_of_r²SCAN's_distance": {"ZBL": 2.6, "Kr–C": -9.4, "Molière": -7.9}, "of_the_methods_but_Hartree–Fock": {"spread_in_%_of_r²SCAN's_distance": 3.0, "against_ZBL": "all stop the atoms closer together"}}, {"energy_eV": 30, "distance_Å": {"r²SCAN": 1.578, "LDA": 1.569, "PBE0": 1.584, "ωB97M-V": 1.589, "Hartree–Fock": 1.61, "MP2": 1.587, "CCSD(T)": 1.593, "ZBL": 1.598, "Kr–C": 1.46, "Molière": 1.504}, "formulas'_errors_in_%_of_r²SCAN's_distance": {"ZBL": 1.2, "Kr–C": -7.5, "Molière": -4.7}, "of_the_methods_but_Hartree–Fock": {"spread_in_%_of_r²SCAN's_distance": 1.5, "against_ZBL": "all stop the atoms closer together"}}, {"energy_eV": 100, "distance_Å": {"r²SCAN": 1.253, "LDA": 1.248, "PBE0": 1.255, "ωB97M-V": 1.257, "Hartree–Fock": 1.266, "MP2": 1.258, "CCSD(T)": 1.26, "ZBL": 1.257, "Kr–C": 1.181, "Molière": 1.238}, "formulas'_errors_in_%_of_r²SCAN's_distance": {"ZBL": 0.3, "Kr–C": -5.8, "Molière": -1.2}, "of_the_methods_but_Hartree–Fock": {"spread_in_%_of_r²SCAN's_distance": 0.9, "against_ZBL": "they disagree on the sign"}}, {"energy_eV": 300, "distance_Å": {"r²SCAN": 0.996, "LDA": 0.992, "PBE0": 0.996, "ωB97M-V": 0.997, "Hartree–Fock": 1.003, "MP2": 0.999, "CCSD(T)": 1.0, "ZBL": 0.986, "Kr–C": 0.939, "Molière": 1.004}, "formulas'_errors_in_%_of_r²SCAN's_distance": {"ZBL": -1.0, "Kr–C": -5.6, "Molière": 0.8}, "of_the_methods_but_Hartree–Fock": {"spread_in_%_of_r²SCAN's_distance": 0.7, "against_ZBL": "all stop the atoms farther apart"}}, {"energy_eV": 1000, "distance_Å": {"r²SCAN": 0.734, "LDA": 0.732, "PBE0": 0.734, "ωB97M-V": 0.735, "Hartree–Fock": 0.738, "MP2": 0.735, "CCSD(T)": 0.736, "ZBL": 0.729, "Kr–C": 0.699, "Molière": 0.76}, "formulas'_errors_in_%_of_r²SCAN's_distance": {"ZBL": -0.7, "Kr–C": -4.7, "Molière": 3.5}, "of_the_methods_but_Hartree–Fock": {"spread_in_%_of_r²SCAN's_distance": 0.6, "against_ZBL": "all stop the atoms farther apart"}}, {"energy_eV": 3000, "distance_Å": {"r²SCAN": 0.53, "LDA": 0.529, "PBE0": 0.53, "ωB97M-V": 0.53, "Hartree–Fock": 0.531, "MP2": 0.53, "CCSD(T)": 0.531, "ZBL": 0.529, "Kr–C": 0.51, "Molière": 0.554}, "formulas'_errors_in_%_of_r²SCAN's_distance": {"ZBL": -0.1, "Kr–C": -3.6, "Molière": 4.6}, "of_the_methods_but_Hartree–Fock": {"spread_in_%_of_r²SCAN's_distance": 0.3, "against_ZBL": "they disagree on the sign"}}]}, "momentum_transfer_cross_section": {"about": "The classical scattering integral of 1 − cos θ over the impact area, at that energy in the centre-of-mass frame, by our own quadrature. A calculated curve counts only where it's positive, so the pair's attraction is left out. The nuclear stopping is the energy that the moving atom loses to one at rest, integrated over the impact area, and so is that area times half its loss in a head-on collision. It's for the elements' mean masses, and leaves out electronic stopping.", "values": [{"energy_eV": 100, "area_Å²": {"r²SCAN": 5.66, "LDA": 5.61, "PBE0": 5.67, "ωB97M-V": 5.69, "Hartree–Fock": 5.78, "MP2": 5.69, "CCSD(T)": 5.71, "ZBL": 5.72, "Kr–C": 4.98, "Molière": 5.4}, "formulas'_errors_in_%_of_r²SCAN's_area": {"ZBL": 1.0, "Kr–C": -12.1, "Molière": -4.5}, "nuclear_stopping": {"Cd on Ba": {"energy_in_the_laboratory_eV": 182, "eV_Å²": {"r²SCAN": 510.0, "ZBL": 515.0}}, "Ba on Cd": {"energy_in_the_laboratory_eV": 222, "eV_Å²": {"r²SCAN": 622.0, "ZBL": 629.0}}}}, {"energy_eV": 300, "area_Å²": {"r²SCAN": 3.62, "LDA": 3.59, "PBE0": 3.62, "ωB97M-V": 3.63, "Hartree–Fock": 3.67, "MP2": 3.64, "CCSD(T)": 3.64, "ZBL": 3.59, "Kr–C": 3.24, "Molière": 3.64}, "formulas'_errors_in_%_of_r²SCAN's_area": {"ZBL": -0.9, "Kr–C": -10.6, "Molière": 0.6}, "nuclear_stopping": {"Cd on Ba": {"energy_in_the_laboratory_eV": 546, "eV_Å²": {"r²SCAN": 978.0, "ZBL": 969.0}}, "Ba on Cd": {"energy_in_the_laboratory_eV": 666, "eV_Å²": {"r²SCAN": 1190.0, "ZBL": 1180.0}}}}, {"energy_eV": 1000, "area_Å²": {"r²SCAN": 2.08, "LDA": 2.06, "PBE0": 2.08, "ωB97M-V": 2.08, "Hartree–Fock": 2.1, "MP2": 2.09, "CCSD(T)": 2.09, "ZBL": 2.02, "Kr–C": 1.86, "Molière": 2.17}, "formulas'_errors_in_%_of_r²SCAN's_area": {"ZBL": -2.6, "Kr–C": -10.5, "Molière": 4.6}, "nuclear_stopping": {"Cd on Ba": {"energy_in_the_laboratory_eV": 1819, "eV_Å²": {"r²SCAN": 1870.0, "ZBL": 1820.0}}, "Ba on Cd": {"energy_in_the_laboratory_eV": 2222, "eV_Å²": {"r²SCAN": 2280.0, "ZBL": 2220.0}}}}, {"energy_eV": 3000, "area_Å²": {"r²SCAN": 1.12, "LDA": 1.11, "PBE0": 1.12, "ωB97M-V": 1.12, "Hartree–Fock": 1.12, "MP2": 1.12, "CCSD(T)": 1.12, "ZBL": 1.11, "Kr–C": 1.03, "Molière": 1.22}, "formulas'_errors_in_%_of_r²SCAN's_area": {"ZBL": -0.8, "Kr–C": -8.0, "Molière": 9.2}, "nuclear_stopping": {"Cd on Ba": {"energy_in_the_laboratory_eV": 5456, "eV_Å²": {"r²SCAN": 3010.0, "ZBL": 2990.0}}, "Ba on Cd": {"energy_in_the_laboratory_eV": 6665, "eV_Å²": {"r²SCAN": 3680.0, "ZBL": 3650.0}}}}]}, "electronic_states": {"about": "In r²SCAN. The screening is the energy as a share of the bare nuclei's repulsion. The spin is the excess of electrons with one spin over those with the other, or 2S. Where S² is well over S(S + 1), the determinant mixes several spin states, and its spin needn't be the true ground state's. Other methods' spins are given where their lowest configuration's differs. A dipole is positive if the second atom's end is. The next configuration's energy is over the lowest's, and is given only where one that was run lies within 1 eV. It has to differ in its numbers of σ, π, δ or φ electrons, or of doubly filled orbitals.", "values": [{"distance_Å": 0.35, "screening": 0.0872, "electrons": "38 σ, 42 π, 20 δ, 4 φ", "spin": 2, "S²": 2.01, "highest_filled_level_eV": -2.48, "dipole_D": 5.7, "next_configuration_eV": 0.92, "starts_tried": 14}, {"distance_Å": 0.4, "screening": 0.0697, "electrons": "38 σ, 42 π, 20 δ, 4 φ", "spin": 2, "S²": 2.01, "highest_filled_level_eV": -3.07, "dipole_D": 5.09, "next_configuration_eV": 0.99, "starts_tried": 12}, {"distance_Å": 0.45, "screening": 0.0565, "electrons": "38 σ, 42 π, 20 δ, 4 φ", "spin": 2, "S²": 2.01, "highest_filled_level_eV": -5.6, "dipole_D": 1.86, "starts_tried": 12}, {"distance_Å": 0.5, "screening": 0.0463, "electrons": "38 σ, 42 π, 20 δ, 4 φ", "spin": 2, "S²": 2.01, "highest_filled_level_eV": -5.96, "dipole_D": 1.3, "next_configuration_eV": 0.8, "starts_tried": 14}, {"distance_Å": 0.6, "screening": 0.031, "electrons": "38 σ, 44 π, 20 δ, 2 φ", "spin": 0, "S²": 1.67, "highest_filled_level_eV": -4.99, "dipole_D": -1.1, "spin_in_other_methods": {"LDA": 2, "PBE0": 2, "ωB97M-V": 2, "Hartree–Fock": 2, "MP2": 2}, "next_configuration_eV": 0.68, "starts_tried": 28}, {"distance_Å": 0.7, "screening": 0.0213, "electrons": "40 σ, 44 π, 20 δ", "spin": 0, "S²": 0.0, "highest_filled_level_eV": -3.62, "dipole_D": 2.63, "spin_in_other_methods": {"Hartree–Fock": 4}, "next_configuration_eV": 0.3, "starts_tried": 28}, {"distance_Å": 0.8, "screening": 0.0153, "electrons": "41 σ, 46 π, 17 δ", "spin": 4, "S²": 6.01, "highest_filled_level_eV": -3.51, "dipole_D": -1.78, "next_configuration_eV": 0.26, "starts_tried": 29}, {"distance_Å": 0.9, "screening": 0.0108, "electrons": "43 σ, 45 π, 16 δ", "spin": 2, "S²": 2.02, "highest_filled_level_eV": -2.33, "dipole_D": 0.05, "next_configuration_eV": 0.2, "starts_tried": 21}, {"distance_Å": 1.0, "screening": 0.0076, "electrons": "42 σ, 46 π, 16 δ", "spin": 2, "S²": 2.02, "highest_filled_level_eV": -2.75, "dipole_D": 2.63, "next_configuration_eV": 0.78, "starts_tried": 16}, {"distance_Å": 1.1, "screening": 0.00536, "electrons": "42 σ, 46 π, 16 δ", "spin": 2, "S²": 2.03, "highest_filled_level_eV": -3.06, "dipole_D": 4.48, "next_configuration_eV": 0.98, "starts_tried": 16}, {"distance_Å": 1.2, "screening": 0.00384, "electrons": "42 σ, 46 π, 16 δ", "spin": 2, "S²": 2.02, "highest_filled_level_eV": -3.22, "dipole_D": 5.77, "starts_tried": 17}, {"distance_Å": 1.3, "screening": 0.00279, "electrons": "42 σ, 46 π, 16 δ", "spin": 2, "S²": 2.02, "highest_filled_level_eV": -3.28, "dipole_D": 6.68, "starts_tried": 18}, {"distance_Å": 1.4, "screening": 0.00206, "electrons": "42 σ, 46 π, 16 δ", "spin": 2, "S²": 2.02, "highest_filled_level_eV": -3.27, "dipole_D": 7.29, "next_configuration_eV": 1.0, "starts_tried": 17}, {"distance_Å": 1.5, "screening": 0.00153, "electrons": "42 σ, 46 π, 16 δ", "spin": 2, "S²": 2.02, "highest_filled_level_eV": -3.21, "dipole_D": 7.65, "next_configuration_eV": 0.97, "starts_tried": 17}, {"distance_Å": 1.6, "screening": 0.00115, "electrons": "42 σ, 46 π, 16 δ", "spin": 2, "S²": 2.02, "highest_filled_level_eV": -3.14, "dipole_D": 7.83, "next_configuration_eV": 0.93, "starts_tried": 17}, {"distance_Å": 1.8, "screening": 0.000654, "electrons": "42 σ, 46 π, 16 δ", "spin": 2, "S²": 2.02, "highest_filled_level_eV": -2.96, "dipole_D": 7.89, "next_configuration_eV": 0.81, "starts_tried": 16}, {"distance_Å": 2.0, "screening": 0.000378, "electrons": "42 σ, 46 π, 16 δ", "spin": 2, "S²": 2.02, "highest_filled_level_eV": -2.77, "dipole_D": 7.83, "next_configuration_eV": 0.6, "starts_tried": 16}, {"distance_Å": 2.2, "screening": 0.00022, "electrons": "42 σ, 46 π, 16 δ", "spin": 2, "S²": 2.02, "highest_filled_level_eV": -2.59, "dipole_D": 7.78, "next_configuration_eV": 0.38, "starts_tried": 16}, {"distance_Å": 2.4, "screening": 0.000128, "electrons": "42 σ, 46 π, 16 δ", "spin": 2, "S²": 2.02, "highest_filled_level_eV": -2.42, "dipole_D": 7.79, "next_configuration_eV": 0.17, "starts_tried": 18}, {"distance_Å": 2.6, "screening": 7.48e-05, "electrons": "43 σ, 45 π, 16 δ", "spin": 2, "S²": 2.01, "highest_filled_level_eV": -2.92, "dipole_D": 1.74, "next_configuration_eV": 0.04, "starts_tried": 18}, {"distance_Å": 2.8, "screening": 3.55e-05, "electrons": "43 σ, 45 π, 16 δ", "spin": 2, "S²": 2.01, "highest_filled_level_eV": -2.92, "dipole_D": 1.8, "spin_in_other_methods": {"MP2": 0, "CCSD(T)": 0}, "next_configuration_eV": 0.24, "starts_tried": 18}, {"distance_Å": 3.0, "screening": 1.34e-05, "electrons": "43 σ, 45 π, 16 δ", "spin": 2, "S²": 2.01, "highest_filled_level_eV": -2.78, "dipole_D": 2.01, "spin_in_other_methods": {"LDA": 0, "ωB97M-V": 0, "MP2": 0, "CCSD(T)": 0}, "next_configuration_eV": 0.36, "starts_tried": 18}, {"distance_Å": 3.25, "screening": 1.91e-06, "electrons": "43 σ, 45 π, 16 δ", "spin": 2, "S²": 2.01, "highest_filled_level_eV": -2.62, "dipole_D": 2.31, "spin_in_other_methods": {"LDA": 0, "PBE0": 0, "ωB97M-V": 0, "MP2": 0, "CCSD(T)": 0}, "next_configuration_eV": 0.05, "starts_tried": 18}, {"distance_Å": 3.5, "screening": -8.46e-06, "electrons": "44 σ, 44 π, 16 δ", "spin": 0, "S²": 0.55, "highest_filled_level_eV": -2.99, "dipole_D": 0.7, "next_configuration_eV": 0.11, "starts_tried": 17}]}, "convergence_with_the_basis": [{"distance_Å": 0.5, "r²SCAN_eV": {"double_zeta": 3637.9, "triple_zeta": 3583.8, "quadruple_zeta": 3554.1}, "triple_over_quadruple_in_%": 0.8}, {"distance_Å": 1.0, "r²SCAN_eV": {"double_zeta": 301.4, "triple_zeta": 294.1, "quadruple_zeta": 292.8}, "triple_over_quadruple_in_%": 0.5}, {"distance_Å": 1.6, "r²SCAN_eV": {"double_zeta": 28.37, "triple_zeta": 27.8, "quadruple_zeta": 27.59}, "triple_over_quadruple_in_%": 0.7}, {"distance_Å": 2.2, "r²SCAN_eV": {"double_zeta": 4.008, "triple_zeta": 3.87, "quadruple_zeta": 3.829}, "triple_over_quadruple_in_%": 1.1}], "against_VASP": {"about": "How close VASP's PAW files can come. These are other runs than those above: r²SCAN without spin and with Fermi smearing of 0.3 eV, for the pair and its atoms, so that both codes treat spin and occupations alike. The values are free energies. VASP had its PBE-made files, a cubic box of 11 Å and the stated cutoff. Its error is against PySCF with all electrons, and includes those of its frozen cores, its overlapping spheres, its cutoff and its box, and that of PySCF's basis. The box's reached 3.5% in tests with Cs, at 3 eV. VASP's error is given as a percentage only where the all-electron repulsion is over 3 eV. A null is a run that didn't converge or finish, as VASP's may not where its spheres overlap far.", "values": [{"distance_Å": 1.1, "all_electrons_eV": 188.8, "VASP_eV": {"Cd and Ba_sv at 400 eV": 215.1, "Cd_sv_GW and Ba_sv_GW at 900 eV": 196.6}, "error_in_%": {"Cd and Ba_sv at 400 eV": 13.9, "Cd_sv_GW and Ba_sv_GW at 900 eV": 4.2}}, {"distance_Å": 1.2, "all_electrons_eV": 124.0, "VASP_eV": {"Cd and Ba_sv at 400 eV": 152.4, "Cd_sv_GW and Ba_sv_GW at 900 eV": 129.2}, "error_in_%": {"Cd and Ba_sv at 400 eV": 22.9, "Cd_sv_GW and Ba_sv_GW at 900 eV": 4.2}}, {"distance_Å": 1.3, "all_electrons_eV": 83.39, "VASP_eV": {"Cd and Ba_sv at 400 eV": 108.2, "Cd_sv_GW and Ba_sv_GW at 900 eV": 86.01}, "error_in_%": {"Cd and Ba_sv at 400 eV": 29.7, "Cd_sv_GW and Ba_sv_GW at 900 eV": 3.1}}, {"distance_Å": 1.4, "all_electrons_eV": 57.17, "VASP_eV": {"Cd and Ba_sv at 400 eV": 75.92, "Cd_sv_GW and Ba_sv_GW at 900 eV": 58.33}, "error_in_%": {"Cd and Ba_sv at 400 eV": 32.8, "Cd_sv_GW and Ba_sv_GW at 900 eV": 2.0}}, {"distance_Å": 1.5, "all_electrons_eV": 39.75, "VASP_eV": {"Cd and Ba_sv at 400 eV": 52.61, "Cd_sv_GW and Ba_sv_GW at 900 eV": 40.25}, "error_in_%": {"Cd and Ba_sv at 400 eV": 32.3, "Cd_sv_GW and Ba_sv_GW at 900 eV": 1.3}}, {"distance_Å": 1.6, "all_electrons_eV": 27.93, "VASP_eV": {"Cd and Ba_sv at 400 eV": 36.21, "Cd_sv_GW and Ba_sv_GW at 900 eV": 28.17}, "error_in_%": {"Cd and Ba_sv at 400 eV": 29.7, "Cd_sv_GW and Ba_sv_GW at 900 eV": 0.9}}, {"distance_Å": 1.8, "all_electrons_eV": 14.12, "VASP_eV": {"Cd and Ba_sv at 400 eV": 17.3, "Cd_sv_GW and Ba_sv_GW at 900 eV": 14.21}, "error_in_%": {"Cd and Ba_sv at 400 eV": 22.5, "Cd_sv_GW and Ba_sv_GW at 900 eV": 0.6}}, {"distance_Å": 2.0, "all_electrons_eV": 7.308, "VASP_eV": {"Cd and Ba_sv at 400 eV": 8.57, "Cd_sv_GW and Ba_sv_GW at 900 eV": 7.363}, "error_in_%": {"Cd and Ba_sv at 400 eV": 17.3, "Cd_sv_GW and Ba_sv_GW at 900 eV": 0.8}}, {"distance_Å": 2.2, "all_electrons_eV": 3.792, "VASP_eV": {"Cd and Ba_sv at 400 eV": 4.34, "Cd_sv_GW and Ba_sv_GW at 900 eV": 3.843}, "error_in_%": {"Cd and Ba_sv at 400 eV": 14.5, "Cd_sv_GW and Ba_sv_GW at 900 eV": 1.4}}, {"distance_Å": 2.4, "all_electrons_eV": 1.892, "VASP_eV": {"Cd and Ba_sv at 400 eV": 2.159, "Cd_sv_GW and Ba_sv_GW at 900 eV": 1.949}}]}, "notes_on_the_results": {"doubts": ["At 0.6, 3.25, 3.5 Å a coupled-cluster amplitude is over 0.25, so one determinant describes the pair poorly, and MP2 and CCSD(T) are less sure there."]}, "run_times": ["a free atom's levels in PySCF, in r²SCAN and then Hartree–Fock, to choose its frozen core, 2 runs (1 atoms): 3 to 6 s each on 16 vCPUs (AMD EPYC).", "all-electron runs of a free atom in PySCF: a search of its configurations in r²SCAN, and then LDA, PBE0, ωB97M-V, Hartree–Fock, MP2 and CCSD(T), 2 runs (1 atoms): 19 to 113 s each on 16 vCPUs (AMD EPYC, Intel Xeon).", "all-electron runs of the pair at each distance in PySCF: a search of its configurations in r²SCAN, and then LDA, PBE0, ωB97M-V, Hartree–Fock, MP2 and CCSD(T) (2 atoms): 9,642 s on 32 vCPUs (Intel Xeon).", "a search of the pair's configurations, in all-electron Hartree–Fock in PySCF (2 atoms): 3,995 s on 32 vCPUs (AMD EPYC).", "all-electron r²SCAN single points without spin in PySCF, of the pair and its atoms (2 atoms): 202 s on 16 vCPUs (AMD EPYC)."]}